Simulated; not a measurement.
{"formula": "Zr3IrPd2", "space_group": "Cmmm", "property": "plasma frequency and Fermi velocity", "method": {"name": "r²SCAN", "program": "The DFT code and BoltzTraP2 26.3.1", "known_error": "In our tests on 28 metals, its plasma frequencies missed the measured ones by 13% in the median and were mostly too high, most of all in the magnets Fe and FeSn, at 1.7 and 2.6 times the measured."}, "notes": ["BoltzTraP2 interpolated the bands from 808 irreducible k-points. The sums over the Fermi surface are at 300 K, without spin–orbit coupling. The plasma frequency is Drude's, unscreened. All electrons are taken to have one mean free path λ, which isn't calculated. Correlations that make electrons heavier are left out."], "values": {"plasma_frequency_eV": 4.47, "rms_fermi_velocity_1e5_m_per_s": 3.93, "resistivity_times_mean_free_path_1e-16_ohm_m2": 10.5, "lowest_plasma_frequency_eV": 3.27, "highest_plasma_frequency_eV": 5.34, "resistivity_times_mean_free_path_along_best_axis_1e-16_ohm_m2": 7.8, "resistivity_times_mean_free_path_along_worst_axis_1e-16_ohm_m2": 18.6}, "structure": {"cell": {"a": 4.731, "b": 14.935, "c": 3.122}, "sites": [["Zr", "2a", 0, 0, 0], ["Zr", "4i", 0, 0.3439, 0], ["Ir", "2c", 0.5, 0, 0.5], ["Pd", "4j", 0, 0.1859, 0.5]], "relaxed_in": "r²SCAN", "starting_structure": "a calculated one from the Alexandria database"}, "ground_state": {"method": "r²SCAN", "program": "dft", "energy_above_hull_meV_per_atom": 85, "magnetic_order": "none"}, "notes_on_the_results": {"notes": ["The plasma frequency is 5.34 eV along c, 4.53 along a and 3.27 along b, with a root mean square of 4.47. On their own k-mesh, these sums have 0.91 states per eV and atom at the Fermi level.", "The resistivity times λ is 7.80 × 10⁻¹⁶ Ω m² along c, 9.64 along a and 18.6 along b, with a harmonic mean of 10.5."]}, "run_times": {"this_property": ["r²SCAN single point with band energies (6 atoms, 400 k-points, bands at 126 k-points): 18 s on 4 vCPUs (AMD EPYC).", "r²SCAN single point with band energies, 4 runs (6 atoms, 400 k-points): from 6 s (bands at 336 k-points) to 11 s (bands at 320 k-points) on 16 vCPUs (AMD EPYC), summing to 37 s.", "BoltzTraP2, band interpolation and Boltzmann transport, 3 runs (6 atoms, 7 bands): from 3 s (126 irreducible k-points) to 6 s (808 irreducible k-points) on 4 vCPUs (AMD EPYC), summing to 14 s.", "Together these used 12 vCPU-minutes."]}}